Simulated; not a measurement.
{"formula": "Ni2VTeSe2", "space_group": "P2_1/m", "property": "relaxed structure and formation energy", "method": {"name": "r²SCAN+rVV10", "program": "dft", "known_error": "On layered crystals in our tests, it missed measured formation enthalpies by 0.08 eV per atom and volumes by 1.9% on average. Its competing phases and elements may have used any of our builds. Put on one zero, their energies agreed within 0.13 meV per atom in nine of ten, but about one magnetic run in fifty ended in another state."}, "notes": ["The values with spin–orbit coupling rest on a further run, with no atom moved and the spins started along c. All the others leave it out.", "The hull is built from a list of measured and predicted phases of these elements, in the same method. Most of those were relaxed by a learned potential and then loosely by DFT, which in a few left the potential's cell as it was.", "In our tests the cohesive energies of 22 transition metals missed by 0.4 eV per atom on average, and a compound carries its elements' errors in proportion.", "The states at the Fermi level are averaged over about 0.1 eV.", "A label such as Ni1 counts that element's sites, in the structure's order.", "Our list of phases has no other structure of this formula, so none was compared.", "Without a U, r²SCAN+rVV10 can turn an insulating sulfide or selenide with moments into a metal, as r²SCAN did GaV₄S₈ in our tests, though most such metals had no gap in HSE06 either.", "r²SCAN+rVV10 can give a metal moments that are too large, or that the real one lacks, and can choose the wrong order."], "values": {"formation_energy_eV_per_atom": -0.497, "energy_above_hull_meV_per_atom": 64, "cohesive_energy_eV_per_atom": 4.27, "band_gap_eV": 0.0, "states_at_fermi_level_per_eV_per_atom": 0.47, "unenhanced_sommerfeld_coefficient_mJ_per_K2_per_mol_of_atoms": 1.11, "density_g_per_cm3": 6.23, "volume_Å3_per_atom": 20.15, "magnetic_order": "antiferromagnetic", "kind_of_order_is_decided_in_this_method": true, "net_moment_μB_per_formula_unit": 0.0, "formation_energy_with_spin_orbit_eV_per_atom": -0.495, "band_gap_with_spin_orbit_eV": 0.0, "states_at_fermi_level_with_spin_orbit_per_eV_per_atom": 0.47, "dimensions_of_bonding": 2, "is_polar": false, "nearest_neighbours_Å": {"Ni–Se": 2.33, "V–Se": 2.4, "Ni–Te": 2.47}, "neighbours": {"Ni1": "1 Se at 2.35 Å, 2 Ni at 2.44 Å, 3 Te (2 at 2.47 and 1 at 2.64 Å) and 3 V (1 at 2.60 and 2 at 2.67 Å)", "Ni2": "4 Se (2 at 2.33, 1 at 2.35 and 1 at 2.37 Å), 2 Ni at 2.55 Å and 2 V at 2.74 Å [NiSe₄ tetrahedron, angles 99 to 114°]", "V": "3 Se (1 at 2.40 and 2 at 2.49 Å), 5 Ni (1 at 2.60, 2 at 2.67 and 2 at 2.74 Å) and 2 Te at 2.86 Å [1 more Te at 3.57 Å]", "Te": "3 Ni (2 at 2.47 and 1 at 2.64 Å) and 2 V at 2.86 Å", "Se1": "3 Ni (2 at 2.33 and 1 at 2.37 Å) and 1 V at 2.40 Å", "Se2": "2 Ni at 2.35 Å and 2 V at 2.49 Å"}, "shortest_distances_of_other_pairs_Å": {"V–V": 3.64}, "lowest_mixture_of_other_formulas": [{"formula": "V3Se4", "space_group": "C2/m", "share_of_atoms": 0.389, "formation_energy_eV_per_atom": -1.055, "structure_is_from": "the Materials Project"}, {"formula": "NiTe", "space_group": "R3m", "share_of_atoms": 0.333, "formation_energy_eV_per_atom": -0.208, "structure_is_by_analogy": true}, {"formula": "Ni3Se2", "space_group": "R32", "share_of_atoms": 0.278, "formation_energy_eV_per_atom": -0.295, "structure_is_from": "the Materials Project"}], "energy_above_that_mixture_meV_per_atom": 64}, "structure": {"cell": {"a": 7.28, "b": 3.638, "c": 9.534, "beta": 106.71}, "sites": [["Ni", "2e", 0.043, 0.25, 0.4299], ["Ni", "2e", 0.5898, 0.25, 0.087], ["V", "2e", 0.2121, 0.25, 0.7099], ["Te", "2e", 0.7186, 0.25, 0.5011], ["Se", "2e", 0.5508, 0.25, 0.8315], ["Se", "2e", 0.9267, 0.25, 0.1732]], "relaxed_in": "r²SCAN+rVV10", "before_relaxation": {"source": "a calculated one from the Open Quantum Materials Database", "space_group": "P2_1/m", "cell": {"a": 7.14, "b": 3.592, "c": 10.037, "beta": 108.83}, "sites": [["Ni", "2e", 0.0491, 0.25, 0.4348], ["Ni", "2e", 0.5959, 0.25, 0.088], ["V", "2e", 0.2139, 0.25, 0.7119], ["Te", "2e", 0.6985, 0.25, 0.4772], ["Se", "2e", 0.5607, 0.25, 0.8423], ["Se", "2e", 0.9448, 0.25, 0.1872]]}}, "notes_on_the_results": {"notes": ["DFT reaches this structure both by itself and after a learned potential has taken the relaxation's first steps. No distortion of lower symmetry was looked for, except any that an order of spins or orbitals brings, so the crystal may be unstable against one.", "Through its 3 Te and 1 Se, Ni1 shares edges with 2 Ni and 3 V, and corners with 3 Ni (Ni–Te/Se–Ni 95 to 113°) and 2 V. Through its 4 Se, Ni2 shares edges with 2 Ni and 2 V, and corners with 3 Ni (Ni–Se–Ni 103 to 113°) and 1 V. Through its 2 Te and 3 Se, V shares edges with 5 Ni and 2 V, and corners with 3 Ni.", "The strongest bonds, judged by their lengths, form layers, and the shortest contact between those is Te–Te at 3.66 Å.", "The formation energy is relative to ferromagnetic fcc Ni, bcc V, trigonal Te and trigonal Se."]}, "run_times": {"relaxation_and_ground_state": ["The learned potential PET-OMat, first guess at the structure, which DFT may not use (12 atoms): 12 s on 4 vCPUs (AMD EPYC).", "r²SCAN+rVV10 single point, 2 runs (12 atoms, 48 k-points, spin-polarised): 1.8 min each on 4 vCPUs (AMD EPYC).", "r²SCAN+rVV10 relaxation, 5 runs (spin-polarised): from 19 s (12 atoms, 60 k-points, 6 steps) to 2.2 min (24 atoms, 198 k-points, 5 steps) on 16 vCPUs (AMD EPYC), summing to 5.1 min.", "r²SCAN+rVV10 single point, 48 runs (light settings): from 8 s (12 atoms, 140 k-points) to 35 s (24 atoms, 75 k-points, spin-polarised) on 16 vCPUs (AMD EPYC), summing to 15 min.", "r²SCAN+rVV10 single point with band energies (24 atoms, 198 k-points, bands at 161 k-points, spin-polarised): 88 s on 16 vCPUs (AMD EPYC).", "r²SCAN+rVV10 single point with density of states (24 atoms, 42 k-points, 336-point k-mesh for the density of states, spin-polarised): 49 s on 16 vCPUs (AMD EPYC).", "r²SCAN+rVV10+SOC single point with density of states (24 atoms, 42 k-points, 336-point k-mesh for the density of states): 2.4 min on 16 vCPUs (AMD EPYC).", "Together these used 6.8 vCPU-hours."]}}